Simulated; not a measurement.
{"formula": "TaCl4", "space_group": "C2/m", "property": "a structure, formation energy and energy above competing phases from up to four learned potentials", "method": {"name": "a look by learned potentials, starting from the crystal as relaxed in r²SCAN+rVV10", "program": "UPET 0.3.1; MACE 0.3.16; ASE 3.30", "run_in": "the learned potential PET-MAD", "as_run": ["Learned potentials relaxed the crystal again, with its symmetry kept, so the structure and all values here come from their relaxations and not from DFT's. They give no moments and no gap. This is PET-MAD's structure."], "in_general": "Up to four learned potentials, and not DFT, relax the crystal, its elements and its likeliest competing phases: PET-MAD 1.6 and PET-OMATPES, which learned r²SCAN, and PET-OMat and MACE-MPA-0, which learned PBE. The first that suits it gives the values. None has dispersion or tells magnetic orders apart. For nine in ten dense, nonmagnetic crystals, volume was within 1% of r²SCAN's, and energy above competing phases within 25 meV per atom. ASE relaxes each structure, and our own scripts compare their energies. A gas is taken as a solid, with a fixed correction to r²SCAN's gas in the potentials that learned that functional.", "caveats": ["This crystal's bonds form no network in three dimensions. If its parts are held together only weakly, the volume can be far off, since the energy then changes little with the gaps between them and no potential has dispersion."]}, "notes": ["potential | learned from | space group | volume (Å³ per atom) | formation energy (eV per atom) | height above the lowest mixture (meV per atom)", "This crystal's bonds form no network in three dimensions. If its parts are held together only weakly, the volume can be far off, since the energy then changes little with the gaps between them and no potential has dispersion.", "Fixed settings of the potentials' relaxations of a crystal and its competing phases, unless a run says otherwise: BFGS moves the atoms and the cell together, in steps of up to 0.15 Å, until the forces are under 0.003 eV/Å or ten energies in a row lie within 0.04 meV per atom. It stops after 300 steps, or fewer in a cell of over 20 atoms, and has then settled only if its energy moved by under 2 meV per atom in the last fifth of those steps."], "structure": {"cell": {"a": 11.755, "b": 6.752, "c": 8.177, "beta": 131.78}, "sites": [["Ta", "4g", 0, 0.2185, 0], ["Cl", "4i", 0.2172, 0, 0.1814], ["Cl", "4i", 0.3116, 0, 0.8423], ["Cl", "8j", 0.0299, 0.2446, 0.3078]], "relaxed_in": "r²SCAN+rVV10", "starting_structure": "a measured one from the Crystallography Open Database"}, "values": {"volume_in_a_learned_potential_at_its_own_relaxed_structure_in_Å³_per_atom": 25.96, "formation_energy_in_a_learned_potential_at_its_own_relaxed_structures_in_eV_per_atom": -1.567, "energy_above_competing_phases_in_a_learned_potential_at_its_own_relaxed_structures_in_meV_per_atom": 5}, "notes_on_the_results": {"notes": ["Learned potentials relaxed the crystal again, with its symmetry kept, so the structure and all values here come from their relaxations and not from DFT's. They give no moments and no gap. This is PET-MAD's structure.", "Relaxed TaCl₄: space group C2/m, 10 atoms in the primitive cell, 25.96 Å³ per atom, 4.13 g/cm³", "{\"group\": \"C2/m\", \"cell\": {\"a\": 12.29, \"b\": 6.821, \"c\": 8.317, \"beta\": 131.88}, \"sites\": [[\"Ta\", \"4g\", 0, 0.2181, 0], [\"Cl\", \"4i\", 0.2092, 0, 0.1993], [\"Cl\", \"4i\", 0.3183, 0, 0.8272], [\"Cl\", \"8j\", 0.0079, 0.2436, 0.2838]]}", "Neighbours: Ta has 6 Cl (2 at 2.30, 2 at 2.43 and 2 at 2.54 Å) and 1 Ta at 2.97 Å [TaCl₆ octahedron, uneven bonds, angles 82 to 104°]. Cl1 has 2 Ta at 2.43 Å (76° apart). Cl2 has 2 Ta at 2.54 Å (98° apart). Cl3 has 1 Ta at 2.30 Å.", "The strongest bonds, judged by their lengths, form chains, and the shortest contact between those is Cl–Cl at 3.69 Å.", "PET-MAD | r²SCAN | C2/m | 25.96 | −1.567 | 5", "PET-OMATPES | r²SCAN | C2/m | 26.03 | −1.557 | 4", "PET-OMat | PBE | C2/m | 30.09 | −1.298 | 36", "MACE-MPA-0 | PBE | Immm | 29.48 | −1.297 | 36", "Each potential's energies are on its own scale. It relaxed the elements too, and the listed phases that were likeliest to compete: 5 compounds of other formulas. In PET-MAD the energy above these competing phases is 5 meV per atom, which is the height above the mixture.", "In PET-MAD, PET-OMATPES and PET-OMat, the lowest mixture is 72% TaCl₅ (from the Materials Project, space group C2/m) and 28% Ta₂Cl₅ (from the Materials Project, space group Ia-3d), by atoms. In MACE-MPA-0, it is 72% TaCl₅ (structure by analogy, space group P-1) and 28% Ta₂Cl₅ (from the Materials Project, space group Ia-3d), by atoms.", "Relaxing the crystal took 37 steps in PET-MAD, 43 steps in PET-OMATPES (from PET-MAD's result), 48 steps in PET-OMat and 29 steps in MACE-MPA-0."]}, "run_times": {"this_calculation": ["The learned potentials MACE-MPA-0, PET-MAD, PET-OMat and PET-OMATPES, relaxation in each, 10 runs: from 11 s (1 atom) to 79 s (36 atoms) on 4 vCPUs, summing to 7.3 min."]}}